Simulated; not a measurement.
{"formula": "FeNiP", "space_group": "P4/nmm", "property": "magnetocrystalline anisotropy and orbital moments", "method": {"name": "r²SCAN with spin–orbit coupling, in the projected form, by second variation, summed by tetrahedra", "program": "dft", "known_error": "On 20 ferromagnetic metals in our tests, given their measured structures and orders, it had the measured easy direction for 16 and the anisotropy constant within a factor of two for 10, but another order can reverse its sign. r²SCAN has no unique form for spins that can tilt. On 60 random magnets with small cells, in the DFT code but with smearing, older PAW data and coarser k-meshes, the spin–orbit part in its multicollinear form, which we trust less, differed from the projected form's by a median of 21%, and had the other sign for 6. In the projected form, second variation came within 10% of self-consistent runs for 56 of the 58 of those that had both."}, "notes": ["The anisotropy field is 2K/M, the magnetic hardness is √(K/μ₀M²), and the bound on the energy product is for a coercivity as large as that field.", "The anisotropy is for 0 K, and includes the dipolar energy. We haven't tested the orbital moments against measurements.", "The remaining notes are on the crystal's structure and ground state.", "r²SCAN puts the magnetic metals Cr, Fe and Co too low in energy beside many of their compounds, so one that has been made can seem unstable, most of all where that element is among its competing phases.", "In square sheets of Fe in tetrahedra, r²SCAN gives moments that are too large, and often a gap. Real crystals with such sheets are mostly metals, with smaller moments or, as in FeSe and LiFeAs, no magnetic order.", "r²SCAN can give a metal moments that are too large, or that the real one lacks, and can choose the wrong order."], "caution": "The crystal's structure or ground state is in some doubt; see the notes after the results.", "values": {"anisotropy_constant_MJ_per_m3": 1.5, "anisotropy_energy_meV_per_magnetic_atom": 0.32, "easy_axis": "c", "direction_is_clear_of_the_k_point_error": true, "anisotropy_field_T": 9.2, "magnetic_hardness_parameter": 3.35, "bound_on_the_energy_product_kJ_per_m3": 33, "spin_magnetisation_T": 0.41, "orbital_moments_μB": {"spins along c": {"Fe": 0.044, "Ni": 0.045}, "spins along a": {"Fe": 0.035, "Ni": 0.031}}}, "structure": {"origin_choice": 2, "cell": {"a": 3.437, "c": 5.771}, "sites": [["Fe", "2a", 0.75, 0.25, 0], ["Ni", "2c", 0.25, 0.25, 0.3655], ["P", "2c", 0.25, 0.25, 0.7379]], "relaxed_in": "r²SCAN", "starting_structure": "a calculated one from the Alexandria database"}, "ground_state": {"method": "r²SCAN", "program": "dft", "energy_above_hull_meV_per_atom": 101, "magnetic_order": "ferrimagnetic"}, "notes_on_the_results": {"notes": ["Spin–orbit coupling is added to the collinear state by second variation. In r²SCAN the spin moments within atomic spheres are Fe 1.84, Ni −0.49, P −0.10 μB. The magnetic atoms are taken to be those of Fe.", "The easy axis is c. Spins at right angles to it, along a, cost 0.319 meV per magnetic atom more, so K = 1.50 MJ/m³, to within about 0.02 from the k-points and how they are summed.", "In meV per magnetic atom, the energy along a less that along c is made of +0.380 from spin–orbit coupling in second variation with smearing, +0.007 from removing the smearing and −0.068 from the dipolar fields between the atoms (without a sample's shape). Half the change in each element's spin–orbit energy is Fe +0.192, Ni +0.196, P −0.019. That splits what two elements cause together equally between them, and would add up to the first part if second order were exact.", "Orbital moments are means over a site's atoms, projected on orthogonalised (Löwdin) atomic orbitals, in second variation, and positive where parallel to the atom's spin.", "The dipolar part is summed over the spin density of the run without spin–orbit coupling. It leaves out each atom's field on itself, taking an atom to be all the points that lie nearest to it. With touching spheres as the atoms, it would be −0.067 meV per magnetic atom, in place of −0.068.", "In its projected form, r²SCAN sees the spin density only along the direction that is being tested, so a tilt of the spins away from that direction has no exchange field.", "The finest k-mesh has 4,608 points. The directions' energies are summed on it by tetrahedra, which have no smearing but converge more slowly with the k-mesh. The density, the spin and orbital moments and the elements' shares have a Gaussian smearing of 0.1 eV. The PAW data and the cutoff, of 561 eV, are the defaults of the DFT code.", "The remaining notes are on the crystal's structure and ground state.", "The crystal lies 101 meV per atom above another structure of this formula, one built by analogy with a form of FeCoP, in space group Pnma.", "Another structure of this formula, one from the Materials Project in space group P-62m, lies 89 meV per atom below the crystal."]}, "run_times": {"this_property": ["r²SCAN single point (6 atoms, 576 k-points, spin-polarised): 16 s on 4 vCPUs (Intel Xeon).", "NumPy and SciPy, dipolar sum over the spin density: 4 s on 4 vCPUs (Intel Xeon).", "r²SCAN single point with force-theorem magnetic anisotropy, continued from the converged state (6 atoms, 576 k-points, 4,608-point k-mesh for the non-self-consistent bands, spin-polarised): 1.8 min on 4 vCPUs (Intel Xeon).", "Together these used 8.5 vCPU-minutes."]}}